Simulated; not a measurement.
{"series": "Films of ScSi (CrB type) with diffuse faces", "what_changes": "the face and the current's direction", "about": "These values are gathered from the members' own records, and the series may have further members that aren't given here. A pair of members is compared in the methods that have both. The methods disagree on it if two put it in opposite orders, each by more than any stated margin, and it's otherwise too close to tell if one is within that margin. Signs are counted likewise. A percentage is null where the mean size is within the margin. Agreement between methods doesn't show that they're right.", "quantities": [{"quantity": "the resistivity at 10 nm and 295 K, in µΩ cm", "methods_and_checks": ["Plane-wave PAW DFT, on perfect crystals, each at its functional's own 0 K lattice. Each film or square line is a flawless single crystal at 295 K, with the bulk's bands, and with walls that are assumed to scatter every electron diffusely. Grain boundaries, liners, surface states and confinement are left out, so the narrowest widths only show that model's limit. It's solved in the relaxation-time approximation, in which each state takes the transport time of the nearest patch of the Fermi surface in the bulk's full Boltzmann solution for scattering by phonons. A mean is over 192 evenly spread orientations, as for long grains in series. This model passed its lab check on elemental metals' films. With diffuse faces the main method differed from 16 measured rises in resistivity of thin single-crystal films, of 6 elemental metals and nearly all from one laboratory, by 39% on average (12 too low), where our limit for passing is 50%, and gave about half of the one magnet's. It differed from 12 less certain values by a factor of 1.5 on average. An earlier study of this model missed a stricter limit on more films. Lines are unchecked. No compound has a firm check. The indices count a conventional cell whose a, b and c are 3.99, 9.89 and 3.66 Å."], "members": [{"member": "(001), with the current along [100]", "r²SCAN": 82.3, "PBEsol": 77.0, "RPBE": 85.6}, {"member": "(001), with the current at right angles to [100]", "r²SCAN": 59.5, "PBEsol": 55.6, "RPBE": 61.6}, {"member": "(100), with the current along [001]", "r²SCAN": 10.2, "PBEsol": 9.9, "RPBE": 10.8}, {"member": "(100), with the current at right angles to [001]", "r²SCAN": 39.3, "PBEsol": 37.2, "RPBE": 41.6}, {"member": "(010), with the current along [001]", "r²SCAN": 11.0, "PBEsol": 10.7, "RPBE": 11.6}, {"member": "(010), with the current at right angles to [001]", "r²SCAN": 65.4, "PBEsol": 61.0, "RPBE": 69.0}, {"member": "(110), with the current along [001]", "r²SCAN": 10.4, "PBEsol": 10.1, "RPBE": 11.0}, {"member": "(110), with the current at right angles to [001]", "r²SCAN": 44.1, "PBEsol": 41.7, "RPBE": 46.6}, {"member": "(101), with the current along [10-1]", "r²SCAN": 45.2, "PBEsol": 42.1, "RPBE": 47.5}, {"member": "(101), with the current at right angles to [10-1]", "r²SCAN": 51.4, "PBEsol": 48.0, "RPBE": 53.5}, {"member": "(011), with the current along [100]", "r²SCAN": 80.8, "PBEsol": 75.4, "RPBE": 84.0}, {"member": "(011), with the current at right angles to [100]", "r²SCAN": 49.7, "PBEsol": 46.4, "RPBE": 51.6}, {"member": "(111), with the current along [1-10]", "r²SCAN": 53.3, "PBEsol": 49.8, "RPBE": 55.6}, {"member": "(111), with the current at right angles to [1-10]", "r²SCAN": 40.5, "PBEsol": 38.0, "RPBE": 42.6}], "agreement": {"margin": 0.4, "all methods": {"on_each_member's_sign": {"agree": 14, "disagree": 0}, "on_each_pair's_order": {"agree": 89, "disagree": 0, "too_close_to_tell": 2}}, "PBEsol against r²SCAN": {"on_each_member's_sign": {"agree": 14, "disagree": 0}, "on_each_pair's_order": {"agree": 89, "disagree": 0, "too_close_to_tell": 2}, "mean_difference": -2.87, "mean_absolute_difference_as_percent_of_the_mean_size": 6.3, "mean_absolute_difference_in_changes_between_members_as_percent_of_their_mean_size": 7.4}, "RPBE against r²SCAN": {"on_each_member's_sign": {"agree": 14, "disagree": 0}, "on_each_pair's_order": {"agree": 90, "disagree": 0, "too_close_to_tell": 1}, "mean_difference": 2.11, "mean_absolute_difference_as_percent_of_the_mean_size": 4.6, "mean_absolute_difference_in_changes_between_members_as_percent_of_their_mean_size": 4.0}}}]}